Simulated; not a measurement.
{"formula": "Co2AlSi", "space_group": "P4/mmm", "property": "magnetic moments under pressure", "method": {"name": "r²SCAN, from cells of slightly less and more volume with the shape and atoms relaxed, at 0 K", "program": "dft", "known_error": "In our tests of r²SCAN on three strongly magnetic metals, the net moment's fall with pressure was within 12% of the measured one in two of them, but three times too small in YFe₂, and in 29 crystals whose d ln m/d ln V was 1 or more, another meta-GGA found no magnetic order in half, and typically differed by a factor of two in the rest."}, "notes": ["The remaining notes are on the crystal's structure and ground state.", "r²SCAN puts the magnetic metals Cr, Fe and Co too low in energy beside many of their compounds, so one that has been made can seem unstable, most of all where that element is among its competing phases.", "r²SCAN can give a metal moments that are too large, or that the real one lacks, and can choose the wrong order."], "values": {"log_moment_slope_with_log_volume": 1.05, "hydrostatic_bulk_modulus_GPa": 218}, "structure": {"cell": {"a": 3.93, "c": 2.801}, "sites": [["Co", "2e", 0, 0.5, 0.5], ["Al", "1a", 0, 0, 0], ["Si", "1c", 0.5, 0.5, 0]], "relaxed_in": "r²SCAN", "starting_structure": "a calculated one from the Alexandria database"}, "ground_state": {"method": "r²SCAN", "program": "dft", "energy_above_hull_meV_per_atom": 9, "magnetic_order": "ferromagnetic"}, "notes_on_the_results": {"notes": ["With 2% less and more volume (steps of 0.02 in ln V), and the shape and atoms relaxed, in the same magnetic order, the pressure changes by +4.56 and −4.17 GPa, which is a bulk modulus of 218 GPa. Each 1% of volume changes a by 0.33% and c by 0.35%.", "The integral of the spin density's size, which is 0.44 μB per atom, changes by −2.09% when squeezed and by +2.13% when stretched, so d ln m/d ln V is 1.05. The net moment changes by −0.017 and +0.018 μB per formula unit.", "The remaining notes are on the crystal's structure and ground state.", "The crystal lies 9 meV per atom above another structure of this formula, one built by analogy with a form of Fe₂AlSi, in space group Fm-3m."]}, "run_times": {"this_property": ["r²SCAN relaxation in a fixed cell, 5 runs (4 atoms, 4,608 k-points, spin-polarised, 1 step): 6 to 15 s each on 16 vCPUs, summing to 55 s."]}}